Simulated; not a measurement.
{"formula": "Na2CuHgF8", "space_group": "P-1", "property": "magnetic ordering temperature, exchange couplings and magnons", "method": {"name": "r²SCAN linear response, with a classical Monte Carlo", "program": "The DFT code and UppASD 6.0.2", "known_error": "Our tests had too few crystals with such spins to give its error."}, "notes": ["These values belong to the calculated collinear order, which may well not be the real one, and another order would have others.", "The spins are turned slightly, with all the electrons free to relax, and the energy is mapped on E = −Σ J e·e over pairs of unit vectors, so a positive J favours parallel spins.", "The response is on a k-mesh of 200 points, with 132 empty bands and a smearing of 0.05 eV.", "The Curie–Weiss temperature is much rougher than an ordering temperature, and can have the wrong sign where couplings compete.", "An element's sites are numbered as they come in the structure.", "The values leave out spin–orbit coupling.", "The remaining notes are on the crystal's structure and ground state.", "r²SCAN can choose the wrong magnetic order, or give one to a crystal that really has none."], "caution": "Some of these results are doubtful; see the notes after them.", "structure": {"cell": {"a": 3.916, "b": 5.31, "c": 7.842, "alpha": 81.12, "beta": 87.17, "gamma": 80.89}, "sites": [["Na", "2i", 0.4941, 0.489, 0.7587], ["Cu", "1a", 0, 0, 0], ["Hg", "1b", 0, 0, 0.5], ["F", "2i", 0.0596, 0.2698, 0.2866], ["F", "2i", 0.0721, 0.1976, 0.8046], ["F", "2i", 0.3762, 0.7795, 0.9691], ["F", "2i", 0.4517, 0.7594, 0.4615]], "relaxed_in": "r²SCAN", "starting_structure": "a calculated one from the Alexandria database"}, "values": {"curie_temperature_K": null}, "ground_state": {"method": "r²SCAN", "program": "dft", "energy_above_hull_meV_per_atom": 36, "magnetic_order": "ferromagnetic", "kind_of_order_is_decided_in_this_method": false}, "notes_on_the_results": {"notes": ["None of the figures below is given as a value, since its spins lie on molecules or small clusters, whose atoms turn together, and the model takes each atom for a spin of its own.", "In this calculation it is an insulator. Its spins are Hg 0.65 and F1 0.17 μB, with what they induce around them. The moment on F4 (0.16 μB) counts as induced, and not as a spin.", "The chief couplings in meV, each with the first atom's number of such neighbours: Hg–F1 +109.3 (2 at 2.06 Å), +0.14 (2 at 4.08 Å), −0.19 (2 at 4.75 Å), +0.11 (2 at 5.59 Å); Hg–Hg +0.10 (2 at 3.92 Å); F1–F1 +0.11 (2 at 3.92 Å), +9.7 (1 at 4.12 Å).", "All of one atom's couplings add up to: Hg +219, F1 +120 meV. The model fades them out between 7 and 14 Å, and each sum is of the faded ones, though the chief couplings are given whole.", "This order isn't quite stable in the model, but cooling it in UppASD finds nothing that is lower by a thousandth of its energy.", "In a classical Monte Carlo (UppASD) it is disordered even at a twenty-fifth of the 619 K of mean field, so no ordering temperature or magnons are given. Its couplings of over a twentieth of the strongest join the spins only into small groups. The Curie–Weiss temperature is +395 K for these classical spins.", "With the same couplings, quantum spins that all had one S would have mean-field and Curie–Weiss temperatures (S + 1)/S times as large as these classical ones. But the model's moments differ in size, and if the real spins do too, no such factor holds.", "The remaining notes are on the crystal's structure and ground state.", "The magnetic order is undecided, since the lowest states are too close to rank with confidence.", "At its size, the gap in r²SCAN is typically 20 to 40% too narrow, by our tests, and can be under half the real one."]}, "run_times": {"this_property": ["r²SCAN single point (12 atoms, 105 k-points, spin-polarised, light settings): 9 s on 16 vCPUs (Intel Xeon).", "r²SCAN single point with exchange couplings (12 atoms, 200 k-points, spin-polarised): 18 min on 16 vCPUs (Intel Xeon).", "UppASD, classical Heisenberg Monte Carlo temperature scan with the model's ground state and spin waves (3 spins and 313 couplings per cell, supercells of some thousands of spins): 8 s on 16 vCPUs (Intel Xeon).", "Together these used 4.9 vCPU-hours."]}}